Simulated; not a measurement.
{"formula": "K3NaW2O8", "space_group": "C2/c", "property": "band gap", "method": {"name": "HSE06, without phonons or spin–orbit coupling, but for the values that name the coupling", "program": "dft"}, "notes": ["The change that spin–orbit coupling makes to the gap is from HSE06 made self-consistent with it."], "values": {"band_gap_eV": 6.55, "gap_type": "direct", "valence_top_at": "Γ", "conduction_bottom_at": "Γ", "least_direct_gap_eV": 6.55, "band_gap_with_spin_orbit_eV": 6.55, "least_direct_gap_with_spin_orbit_eV": 6.55}, "structure": {"cell": {"a": 10.406, "b": 6.04, "c": 15.212, "beta": 90.62}, "sites": [["K", "4e", 0, 0.066, 0.25], ["K", "8f", 0.173, 0.4726, 0.9155], ["Na", "4a", 0, 0, 0], ["W", "8f", 0.1613, 0.4751, 0.6391], ["O", "8f", 0.0721, 0.2257, 0.6243], ["O", "8f", 0.0795, 0.3111, 0.0801], ["O", "8f", 0.1759, 0.4401, 0.2505], ["O", "8f", 0.1858, 0.0529, 0.4116]], "relaxed_in": "r²SCAN", "starting_structure": "a measured one from the Crystallography Open Database"}, "ground_state": {"method": "r²SCAN", "program": "dft", "energy_above_hull_meV_per_atom": 4, "band_gap_eV": 5.6, "band_gap_with_spin_orbit_eV": 5.59, "magnetic_order": "none"}, "notes_on_the_results": {"on_the_method": {"known_error": "In our tests on 35 oxides of early transition metals to which it gave over 4 eV, HSE06's gap was always wider than the measured one, mostly an edge of absorption, by 1.0 eV on average."}}, "run_times": {"this_property": ["HSE06 single point with band energies, 2 runs (28 atoms, 9 k-points): 21 s (bands at 1 k-point) and 37 s (bands at 7 k-points) on 16 vCPUs (AMD EPYC).", "HSE06+SOC single point with band energies (28 atoms, 9 k-points, bands at 1 k-point): 97 s on 32 vCPUs (AMD EPYC).", "Together these used 67 vCPU-minutes."]}}